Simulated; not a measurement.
{"formula": "CsRb2CdH5", "space_group": "I4/mcm", "property": "point defect", "of": {"defect": "H vacancy", "site": ["H", "4c", 0, 0, 0]}, "method": {"name": "DD-RSH-CAM supercell at one k-point, with the atoms held where r²SCAN left them after a search in PBEsol, and corrected for its size", "program": "VASP 6.6.1, with our DFT code for the band gap and the permittivities, and pydefect 0.10.1 for the correction", "known_error": "Seven anion vacancies' levels were 0.2 eV from measured ones on average."}, "notes": ["The remaining notes are on the crystal's structure and ground state.", "The gap in r²SCAN is typically 20 to 30% too narrow, by our tests."], "caution": "Some of these results are doubtful; see the notes after them.", "values": {"host_band_gap_eV": 5.27, "stable_charges": [1, 0, -1], "further_charges_may_be_stable": true, "transition_levels": [{"charges": "+1/0", "above_valence_band_eV": 3.55, "below_conduction_band_eV": 1.72}, {"charges": "0/-1", "above_valence_band_eV": 5.06, "below_conduction_band_eV": 0.22}]}, "structure": {"cell": {"a": 8.079, "c": 12.334}, "sites": [["Cs", "4a", 0, 0, 0.25], ["Rb", "8h", 0.1804, 0.6804, 0], ["Cd", "4b", 0, 0.5, 0.25], ["H", "4c", 0, 0, 0], ["H", "16l", 0.1269, 0.6269, 0.3413]], "relaxed_in": "r²SCAN", "starting_structure": "a calculated one from the Alexandria database"}, "ground_state": {"method": "r²SCAN", "program": "our DFT code", "energy_above_hull_meV_per_atom": 0, "magnetic_order": "none"}, "notes_on_the_results": {"notes": ["Charges from +1 to −1 were calculated, in a supercell of 72 atoms whose images lie 11.4 Å apart. There, at one mean-value k-point, away from Γ, VASP relaxed seven defect structures with PBEsol, and then, with r²SCAN, the best at each charge that the defect held. A relaxation stops, often at its first step in the second functional, once it is predicted to gain under 4 meV more in the first or 8 meV in the second, and that gain is counted. One that runs out of steps may have up to 50 meV left. The size correction (after Kumagai and Oba) uses a static permittivity of 7.4 to 8.1 by axis. Of two sites it is on the one that is lowest at a charge of +1, by 0.74 eV in PBEsol. Its other charges were started only there, and on another site its levels may differ.", "VASP then ran DD-RSH-CAM on three of the defect's structures and on the perfect cell, with the atoms held. Those are the states that were stable in r²SCAN or might become so, and the hybrid hasn't tested any other charge. The valence-band top is the perfect cell's highest level, moved by r²SCAN's step from its k-point to the true top, and the gap of 5.3 eV is DD-RSH-CAM's by our DFT code. DD-RSH-CAM's share of exact exchange falls from 100% at short range to 34% at long range, which is the inverse of the crystal's electronic permittivity, and is half way between at 0.4 Å.", "As the Fermi level rises through the gap, the defect's charge seems to go from +1 to 0, then −1. (+1/0) lies 3.55 eV above the valence-band top and 1.72 eV below the conduction-band bottom. (0/−1) lies 5.06 eV above the valence-band top and 0.22 eV below the conduction-band bottom.", "Counting from the valence-band top, the study from r²SCAN's energies, in HSE06's gap of 3.8 eV, has (+1/0) at 2.56 eV. That puts (+1/0) 1.22 eV below HSE06's conduction-band bottom.", "At a charge of +1, its 4 nearest Rb (at first 2.97 Å away) move about 0.2 Å outwards, and its 2 nearest Cs (at first 3.08 Å away) move about 0.15 Å outwards. At a charge of 0, with one unpaired electron and 72% of the atoms' spin on four Rb, its 4 nearest Rb (at first 2.97 Å away) move about 0.1 Å outwards, and its 2 nearest Cs (at first 3.08 Å away) move about 0.05 Å outwards. At a charge of −1, its 4 nearest Rb (at first 2.97 Å away) move about 0.1 Å outwards, and its 2 nearest Cs (at first 3.08 Å away) move about 0.05 Å outwards.", "The study in r²SCAN has these doubts, which the hybrid hasn't tested. A separate search, for the crystal's doping limits, found this defect lower, with a formation energy at the valence-band top of 3.42 eV at a charge of −1, though perhaps on another site. So a stable charge or a level may be missing or wrong here."]}, "run_times": {"this_property": ["Our DFT code, r²SCAN DFPT permittivity and Born charges with their ground state (18 atoms, 3×3×3 k-mesh, further k-points of its own for the field's response): 22 s on 16 vCPUs (Intel Xeon).", "Our DFT code, RPA@r²SCAN dielectric matrix at one q-point with its ground state (18 atoms, 1 k-point, 1,679 empty bands, 150 eV screening cutoff): 40 s on 16 vCPUs (Intel Xeon).", "Our DFT code, DD-RSH-CAM single point (18 atoms, 16 k-points): 24 s on 16 vCPUs (Intel Xeon).", "Our DFT code, DD-RSH-CAM's screened stand-in single point with band energies (18 atoms, 16 k-points, bands at 1 k-point): 39 s on 16 vCPUs (Intel Xeon).", "Our DFT code, r²SCAN single point (18 atoms, 3×3×3 k-mesh): 7 s on 4 vCPUs (Intel Xeon).", "Our DFT code, HSE06 single point with band energies (18 atoms, 16 k-points, bands at 1 k-point): 44 s on 16 vCPUs (Intel Xeon).", "Our DFT code, r²SCAN single point with band energies (18 atoms, 75 k-points, bands at 4 k-points): 11 s on 4 vCPUs (Intel Xeon).", "Our DFT code, r²SCAN DFPT Γ-point phonons, permittivity and Born charges with their ground state (18 atoms, 3×3×3 k-mesh, further k-points of its own for the field's response): 42 s on 16 vCPUs (Intel Xeon).", "pydefect, finite-size charge corrections, 8 runs: 2 to 4 s each on 4 vCPUs (AMD EPYC), summing to 21 s.", "Its runs, timed or not, include those on the perfect crystal, and the semilocal search for the defect's structures."]}}